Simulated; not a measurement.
{"formula": "CdSb2O6", "space_group": "P-31m", "property": "quasiparticle band gap", "method": {"name": "G₀W₀ from r²SCAN, without phonons or spin–orbit coupling, but for the values that name the coupling", "program": "dft", "known_error": "In our tests on 25 oxides such as SnO₂, CaO and LaAlO₃, G₀W₀ from r²SCAN missed 12 measured band gaps by 0.4 eV on average, either way, and lay 0.3 above 13 edges of absorption."}, "notes": ["For the gap with spin–orbit coupling, each band edge is moved as the coupling moves it in r²SCAN.", "Excitons absorb light below this gap: by some tens of meV in a covalent semiconductor, by up to several tenths of an eV in an oxide, and by 1 to 4 eV where molecular ions or separate groups, such as NO₂⁻ or VO₄³⁻, hold them.", "The DFT code gives the quasiparticle levels, and our own scripts extrapolate them in plane waves and k-points and interpolate them onto a denser mesh of k-points.", "Coordinates of k are in the reciprocal axes of the conventional cell."], "values": {"band_gap_eV": 4.05, "gap_type": "indirect", "valence_top_at": "near k = (0.37, 0.25, 0.3)", "conduction_bottom_at": "Γ", "least_direct_gap_eV": 4.35, "least_direct_gap_at": "Γ", "numerical_error_eV": 0.07, "quasiparticle_weight_at_valence_top": 0.77, "quasiparticle_weight_at_conduction_bottom": 0.84, "gap_between_the_same_states_in_r²SCAN_eV": 2.43, "gap_between_the_same_states_with_bare_exchange_eV": 12.1, "band_gap_with_spin_orbit_eV": 4.06, "least_direct_gap_with_spin_orbit_eV": 4.36}, "measured": ["Measured: band gap 3.48 eV (powder, diffuse reflectance)."], "structure": {"cell": {"a": 5.26, "c": 4.827}, "sites": [["Cd", "1a", 0, 0, 0], ["Sb", "2d", "1/3", "2/3", 0.5], ["O", "6k", 0.3657, 0, 0.2764]], "relaxed_in": "r²SCAN", "starting_structure": "a calculated one from the Materials Project"}, "ground_state": {"method": "r²SCAN", "program": "dft", "energy_above_hull_meV_per_atom": 0, "band_gap_eV": 2.42, "band_gap_with_spin_orbit_eV": 2.43, "magnetic_order": "none"}, "notes_on_the_results": {"notes": ["On 64 k-points, with the screening and the empty bands cut off at 100 eV, G₀W₀'s gap is an unconverged 3.73 eV. Extrapolating the mesh, from 27 and 64 points, changes that by 0.00 eV. Extrapolating the basis, by runs with harder PAW files and cutoffs of up to 260 eV on a coarser mesh, and by a remainder that is fitted to higher cutoffs in small cells, changes it by +0.32 eV. An edge lies between the mesh's points, where the correction is interpolated. The numerical error is about ±0.07 eV, mostly from the basis.", "Spin–orbit coupling changes r²SCAN's gap by under 0.02 eV."]}, "run_times": {"this_property": ["G₀W₀@r²SCAN quasiparticle energies with their ground state, 6 runs (9 atoms): from 7 s (2×2×2 k-mesh, 306 bands, 100 eV screening cutoff) to 38 s (2×2×2 k-mesh, 1,150 bands, 260 eV screening cutoff) on 4 vCPUs, summing to 1.7 min.", "r²SCAN single point with band energies, 2 runs (9 atoms, 96 k-points): 4 s (bands at 1 k-point) and 7 s (bands at 13 k-points) on 4 vCPUs (Intel Xeon).", "r²SCAN+SOC single point with band energies (9 atoms, 96 k-points, with a search for the band edges over many further k-points): 12 s on 4 vCPUs (Intel Xeon 6975P-C).", "Together these used 8.3 vCPU-minutes."]}}